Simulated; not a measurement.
{"formula": "Cs2NaCrCl6", "space_group": "Fm-3m", "property": "magnetic ground state among collinear orders", "method": {"name": "r²SCAN+U+rVV10 (U = 1 eV on Cr)", "program": "dft", "known_error": "On oxides and halides with a U in our tests, it told rightly whether a magnet has a net moment or is an antiferromagnet in 158 of 184, missed measured ordered moments by 0.3 μB on average, and gave an order to 10 of 11 that really have none. Its competing phases and elements may have used any of our builds. Put on one zero, their energies agreed within 0.13 meV per atom in nine of ten, but about one magnetic run in fifty ended in another state."}, "notes": ["The moments are spins alone, and a site's is that within a sphere whose radius is about 0.4 of its atom's shortest bond.", "In our tests on five chlorides and bromides, the gap in r²SCAN with a U was up to 1.5 eV too narrow."], "caution": "Some of these results are doubtful; see the notes after them.", "structure": {"cell": {"a": 10.213}, "sites": [["Cs", "8c", 0.25, 0.25, 0.25], ["Na", "4a", 0, 0, 0], ["Cr", "4b", 0.5, 0.5, 0.5], ["Cl", "24e", 0.2683, 0, 0]], "relaxed_in": "r²SCAN+U+rVV10 (U = 1 eV on Cr)", "starting_structure": "a calculated one from the Materials Project"}, "values": {"magnetic_order": "antiferromagnetic", "kind_of_order_is_decided_in_this_method": true, "net_moment_μB_per_formula_unit": 0.0, "site_moments_μB": {"Cr": [2.74, -2.74]}, "list_of_orders": [{"order": "the ground state's order (spins opposed in 2/3 of the Cr–Cr pairs at 7.22 Å)", "energy_meV_per_magnetic_atom": -1.1}, {"order": "spins opposed in half of the Cr–Cr pairs at 7.22 Å", "energy_meV_per_magnetic_atom": -0.8}, {"order": "parallel spins", "energy_meV_per_magnetic_atom": 0}, {"order": "no moments", "energy_meV_per_magnetic_atom": 3573}]}, "ground_state": {"method": "r²SCAN+U+rVV10", "program": "dft", "energy_above_hull_meV_per_atom": 0}, "notes_on_the_results": {"notes": ["By their coarse meshes of k-points, the list's energies can be several meV off.", "Spins are opposed in 2/3 of the Cr–Cr pairs at 7.22 Å and in none at 10.21 Å. The spins form alternating (100) layers, 5.1 Å apart. With its spins parallel, the net moment is 3.00 μB per formula unit, which counts the spin outside the spheres too. The spins lie 7.2 Å or more apart and hardly couple, so they would be paramagnetic at all but the lowest temperatures.", "This is the lowest state found from four collinear starts. The list's distances and energies, per Cr, are from rougher runs with fewer k-points, on the structure relaxed from parallel spins. With the full k-points, and relaxed only where that promised a gain, this state lies 1.1 meV per Cr below parallel spins. Relaxing this order promised next to no gain, so its structure is the one to which the parallel start relaxed. In the list, the state at +3573 is a metal."]}}